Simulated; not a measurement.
{"title": "SiH₂ leaving (*Si)SiH₃, on Si(100)-(2×1), with one H on each dimer atom (after 2 H₂)", "sort": "elimination of a divalent product", "process": "chemical etching, by neutral molecules or atoms in a vacuum, with no ions, light or solvent", "equation": "(*Si)SiH₃ → *SiH + SiH₂(g)", "notation": "A star marks an atom that is bound to the rest of the solid, a dot a dangling bond, and (g) one molecule or atom in the gas.", "surface": "Si(100)-(2×1), with one H on each dimer atom. The surface had already been through (*Si)₂(*SiH)SiH + H₂(g) → (*Si)₂SiH₂ + *SiH₂. Then came (*Si)₂SiH₂ + H₂(g) → (*Si)SiH₃ + *SiH. Each earlier step gave the lowest such product that a search found, whatever its barrier.", "series": [{"series": "A surface atom hands back one end group and leaves with two (the atom's end groups: H₃; the atom's bonds to the solid: 1; the earlier steps: 2 × H₂; the group that moves: H)", "what_changes": "the surface and its site", "here": "Si(100)-(2×1), with one H on each dimer atom; site 1; (*Si)SiH₃"}], "method": {"slab": "The slab was cut from the bulk crystal, with 7 atomic layers and an H-capped back. The lowest 2 layers and their H are held. For this record DFT relaxed all but the 32 held atoms of the slab's 84 (Si₅₆H₂₈), in a periodic cell of 10.87 by 10.87 Å at 90° (1.18 nm²) that is 25 Å high. The cell's sides and the held atoms' places were set beforehand, with our DFT code, another plane-wave PAW code.", "dft": "Plane-wave PAW DFT in VASP 6.6.1, with a cutoff of 500 eV, a 2×2 mesh of k-points shifted from Γ by 0.5 and 0.5 of a step, Gaussian smearing of 0.01 eV and a dipole correction. Each gas is one molecule in a box, at the same cutoff. The PAW datasets are VASP's H_GW and Si, whose projectors are applied in real space on slabs. Structures were converged on r²SCAN+rVV10's own forces, to 0.03 eV/Å unless a doubt says otherwise, by our optimiser, in which a learned potential only chooses the next point. Each energy is then a single point from a fresh start, with its total moment held at a whole number. Where a closed shell on a slab had orbitals that polarise easily, or a narrow gap, a start with opposed moments was tried too, and a triplet if that won, if the gap was narrow or, in r²SCAN+rVV10, if one atom had filled and empty levels close together. A molecule with a small gap was tried at other total moments. Other methods began from r²SCAN+rVV10's moments, and on a slab kept an open shell's total. The lowest state is given, and that search can miss a lower one. The values in HSE06-D3(BJ), rev-vdW-DF2 and RPBE are such single points on r²SCAN+rVV10's structures, and not those methods' own minima or saddles. RPBE has no dispersion term, so can put a state that dispersion binds, as it does a large adsorbed molecule, far too high. Short launches in RPBE start each run, seed its spins, and print the charges of r²SCAN+rVV10's orbitals, which they then hold still. Their energies and forces, of which VASP can warn, aren't used. HSE06's exact exchange is on VASP's coarser grid (PRECFOCK = Fast), which by an estimate puts about 1% of such cases off by 0.02 to 0.05 eV, or over 10% of a small value.", "search": "Paths were searched with the potential PET-MAD (PET-MAD-S 1.6, learned from r²SCAN without spin), with D3(BJ) added. From 3 choices of reacting atoms it relaxed 112 poses with the bonds half made, tried to climb from 20 of them to saddles, and drove the bonds from 10 other starts, and found 8 paths, repeats included. 3 of the lowest paths were then tried in DFT. The record gives the lowest, preferring those without side reactions. Each saddle has a negative curvature in DFT, and was followed down on both sides. A lower path, or another reaction altogether, may exist. Beside those counts, a second search from 34 new starts, with another learned potential, offered DFT two further paths. The path that is given came from it. The lowest product was also sought by a second search, from new starts.", "clusters": "A value “on a cluster” is the slab's in HSE06-D3(BJ), plus the named method's less HSE06-D3(BJ)'s on H12Si5, which is cut from each structure around the reacting atoms, with H on its 8 cut bonds. A gas is its own cluster. Those runs are PySCF's, all-electron and scalar-relativistic (X2C), with density fitting and no counterpoise correction. The functionals are in x2c-TZVPPall with added diffuse functions, and the VV10 and rVV10 terms are evaluated on densities that were converged without them. CCSD(T) is on restricted Hartree–Fock orbitals in x2c-TZVPPall, with a frozen core, and without the empty natural orbitals that MP2 and HSE06 hardly fill. MP2 adds those orbitals and the step to x2c-QZVPPall with diffuse functions, without extrapolating. Whatever the cluster leaves out, such as most of a molecule's binding by dispersion, stays the hybrid's. As a test of the cut, the change from r²SCAN+rVV10 to HSE06-D3(BJ) in the reaction energy differs by 0.12 eV between cluster and slab, or 4% of that value. In six steps of deposition, ωB97M-V's values on a cluster lay a mean 0.07 eV (6%) from its values on the whole slab in our DFT code, mostly binding more, and 0.19 eV (25%) for one adsorption.", "zero_point_terms": "They are harmonic, from the vibrations of 9 atoms at and around the reacting bonds, with all the others held. DFT's are from central differences of 0.03 Å, which soften the turning of an X–H, so that a free H₂'s or HF's reads up to about 200i cm⁻¹. "}, "known_errors": ["Against seven measured activation energies of eliminations from silanes, halodisilanes and germanes in the gas, r²SCAN+rVV10 with zero-point terms was off by 0.18 eV on average (8%), and missed our mark on the changes between like reactions (0.28 eV off, or about 100% of their mean size). On those molecules ωB97M-V (7%) and CCSD(T) (5%) met our marks. Taking SiF₂, SiCl₂, GeCl₂ or GeBr₂ out of a whole dimer on a perfect (100) terrace needed about twice the energy that their measured desorption temperatures imply (2.1 eV or 93% more, for an assumed prefactor of 10¹⁴ per second), which missed our mark, so a real face probably loses them by another route. These checks, and any counts of repeated searches, are from calculations in our DFT code, another code. The quickest 26 of 28 steps that were searched afresh in both codes had the same sort of outcome, though in one a search found only a part of the path. Their r²SCAN+rVV10 barriers and other energies differed by a mean 0.018 eV (under 2%), and by at most 0.05 eV but for two reaction energies (0.13 and 0.28 eV), whose searches probably found different products. The other 2 weren't compared.", "In a random 44 steps with a whole barrier, a harder search from another seed moved that by a mean 0.04 eV (3%), and lowered no highest saddle by over 0.05 eV, but in two it found only a barrier 0.3 or 0.5 eV (5 or 48%) higher. Of eight with a partial or stray path, it lowered one by 1.05 eV (75% of those barriers' mean). Of 11 with no barrier, it gave a saddle in one. ", "Energies are electronic ones, extrapolated to no smearing, with no zero-point, thermal or entropy terms and no spin–orbit coupling. They hold for this slab and coverage, and the slab's size wasn't varied for this case.", "A surface that earlier steps prepared may not be in its lowest form. ", "The earlier steps leave the group in a pit, where its neighbours' new atoms can press on it, and its leaving relieves that strain. "], "doubts": ["This is the flat monohydride, whereas a wafer that was last cleaned in HF is rougher and richer in H.", "Some of these results are doubtful; see the notes after them."], "reacting_bonds": {"mechanism_searched": "The reacting Si atom hands H to the Si atom below it, and leaves.", "site_and_mechanism": "directly", "bonds_to_form": ["Si48–H73"], "bonds_to_break": ["Si49–H73", "Si49–Si48"]}, "outcome": "One saddle was found on the path. After that the new bonds are made, but what leaves had to be dragged off, and fell back when it was let go, so the path's end is no minimum. The path's end lies 0.88 eV above the saddle, so the whole step needs more than its barrier. The step's largest rise is from the surface before the step to the products apart.", "values": [{"quantity": "barrier, for a part of the step", "definition": "The energy of the saddle less that of the surface before the step.", "eV": {"r²SCAN+rVV10": 1.66, "CCSD(T) on a cluster": 1.82, "HSE06-D3(BJ)": 1.71, "rev-vdW-DF2": 1.55, "RPBE": 1.53, "ωB97M-V on a cluster": 1.75}, "agreement": "The slab's 3 methods with dispersion span 0.16 eV, or 10% of r²SCAN+rVV10's value.", "zero_point_term_to_add_eV": {"r²SCAN+rVV10": -0.07}}, {"quantity": "largest rise", "definition": "Each method's own largest rise from one state to a later one, between the reactants and the products, among the states that it calculated. In r²SCAN+rVV10 it's from the surface before the step to the products apart.", "eV": {"r²SCAN+rVV10": 2.81, "CCSD(T) on a cluster": 2.63, "HSE06-D3(BJ)": 2.87, "rev-vdW-DF2": 2.6, "RPBE": 2.02, "ωB97M-V on a cluster": 2.57}, "agreement": "The slab's 3 methods with dispersion span 0.27 eV, or 10% of r²SCAN+rVV10's value.", "zero_point_term_to_add_eV": {"r²SCAN+rVV10": -0.17}}, {"quantity": "reaction energy", "definition": "The energy of the products apart less that of the surface before the step. It's negative where the step releases energy. The surface after was relaxed from this path's end, and may not be in its lowest form.", "eV": {"r²SCAN+rVV10": 2.81, "CCSD(T) on a cluster": 2.63, "HSE06-D3(BJ)": 2.87, "rev-vdW-DF2": 2.6, "RPBE": 2.02, "ωB97M-V on a cluster": 2.57}, "agreement": "The slab's 3 methods with dispersion agree on the sign, and span 0.27 eV, or 10% of r²SCAN+rVV10's value. RPBE, without dispersion, has the same sign as r²SCAN+rVV10.", "zero_point_term_to_add_eV": {"r²SCAN+rVV10": -0.17}}], "notes": ["Where two minima follow each other on the path, the saddle between them wasn't located. They can differ in conformation or in bonding.", "A separate search over sites and conformers found no product of this equation alone that lies more than 0.05 eV below this path's.", "No rate is given, since the barrier or the vibrations that were calculated don't support one."], "states": {"about": "All of these are r²SCAN+rVV10's, unless a key names another method. An atom's number is its place in the cell, and a bonded neighbour is any atom within about 1.3 times the sum of the covalent radii, which at a saddle can be a mere contact. Energies count from the surface before the step, with any arriving gas far away. An imaginary wavenumber is from DFT's curvature along a direction that the optimiser's model gave, so its size is roughly a lower limit. Stiff vibrations are the harmonic ones above 1300 cm⁻¹, of the atoms around the reacting bonds alone. A slab's gap and edges are those of the whole thin slab at its k-points, surface states and underside included, so they aren't the material's own. Those points omit Γ, so they can overstate even the slab's gap, and serve only to compare states. Where a molecule has no bound empty level, its LUMO is a state of its box. The dipole is the whole cell's, and is positive where its positive end is on top. Bader's charges are left out where their basins were doubtful, and on a slab with covalent bonds between like atoms, where their signs can mislead. Hirshfeld's are on another scale, and are usually several times smaller. ", "in_order": [{"state": "the surface before the step", "is": "a minimum", "energy_eV": 0.0, "lengths_Å": {"Si48–H73": 3.26, "Si49–H73": 1.48, "Si49–Si48": 2.35}, "stiff_vibrations_per_cm": [2151, 2165, 2195, 2212], "bonded_neighbours_Å": {"Si48": "Si49 2.35, Si56 2.35, Si33 2.37, Si36 2.38", "Si49": "H83 1.48, H73 1.48, H81 1.49, Si48 2.35", "H73": "Si49 1.48"}, "hirshfeld_charges_e": {"Si48": 0.01, "Si49": 0.19, "H73": -0.08}, "gap_eV": {"r²SCAN+rVV10": 1.81, "HSE06-D3(BJ)": 2.25}, "band_edges_from_the_vacuum_eV": {"r²SCAN+rVV10": {"highest_filled": -5.3, "lowest_empty": -3.49}, "HSE06-D3(BJ)": {"highest_filled": -5.55, "lowest_empty": -3.3}}, "dipole_e_Å": 0.02}, {"state": "the path's start", "is": "a minimum", "energy_eV": 0.0, "lengths_Å": {"Si48–H73": 3.27, "Si49–H73": 1.48, "Si49–Si48": 2.35}}, {"state": "the saddle", "is": "a saddle", "energy_eV": 1.66, "lengths_Å": {"Si48–H73": 1.71, "Si49–H73": 1.68, "Si49–Si48": 2.39}, "angles_deg": {"Si49–H73–Si48": 90, "Si49–Si48–H73": 45}, "stiff_vibrations_per_cm": [1484, 2125, 2152, 2180], "bonded_neighbours_Å": {"Si48": "H73 1.71, Si56 2.35, Si33 2.38, Si49 2.39, Si36 2.43", "Si49": "H83 1.50, H81 1.50, H73 1.68, Si48 2.39", "H73": "Si49 1.68, Si48 1.71"}, "hirshfeld_charges_e": {"Si48": 0.06, "Si49": 0.12, "H73": -0.04}, "gap_eV": {"r²SCAN+rVV10": 1.77, "HSE06-D3(BJ)": 2.18}, "dipole_e_Å": 0.01}, {"state": "intermediate 1", "is": "a minimum", "energy_eV": 1.65, "lengths_Å": {"Si48–H73": 1.62, "Si49–H73": 1.74, "Si49–Si48": 2.46}}, {"state": "the path's end", "is": "no minimum, but the point to which the atoms were dragged", "energy_eV": 2.54, "lengths_Å": {"Si48–H73": 1.5, "Si49–H73": 3.05, "Si49–Si48": 4.04}}, {"state": "the surface after the step", "is": "a minimum", "lengths_Å": {"Si48–H73": 1.48}, "stiff_vibrations_per_cm": [2160, 2200], "bonded_neighbours_Å": {"Si48": "H73 1.48, Si56 2.34, Si36 2.35, Si33 2.37", "H73": "Si48 1.48"}, "hirshfeld_charges_e": {"Si48": 0.06, "H73": -0.07}, "gap_eV": {"r²SCAN+rVV10": 1.84, "HSE06-D3(BJ)": 2.28}, "band_edges_from_the_vacuum_eV": {"r²SCAN+rVV10": {"highest_filled": -5.28, "lowest_empty": -3.44}, "HSE06-D3(BJ)": {"highest_filled": -5.53, "lowest_empty": -3.26}}, "dipole_e_Å": 0.04}, {"state": "the leaving gas", "is": "a molecule of SiH₂", "stiff_vibrations_per_cm": [2037, 2038], "bonded_neighbours_Å": {"Si49": "H83 1.52, H81 1.52"}, "hirshfeld_charges_e": {"Si49": 0.22}, "homo_lumo_gap_eV": {"r²SCAN+rVV10": 2.24, "HSE06-D3(BJ)": 3.01}}]}, "structures": {"about": "Positions in Å of the reacting groups and the atoms that hold them, with the vacuum along +z. The minima and saddles are r²SCAN+rVV10's. The slab is periodic in its plane, so two bonded atoms may be printed a cell apart.", "the path's start": "Si33 -0.06 5.41 12.45; Si36 2.77 2.82 12.36; Si48 1.29 4.01 13.79; Si49 1.56 5.36 15.70; Si56 0.44 2.13 14.92; H73 2.61 4.90 16.65; H81 1.73 6.81 15.43; H83 0.23 5.20 16.37", "the saddle": "Si33 -0.05 5.44 12.45; Si36 2.74 2.81 12.39; Si48 1.19 3.97 13.86; Si49 1.18 5.18 15.93; Si56 0.42 2.05 14.96; H73 2.36 4.39 15.03; H81 2.13 6.33 16.11; H83 1.50 4.24 17.05", "the surface after the step": "Si33 -0.03 5.43 12.45; Si36 2.75 2.75 12.29; Si48 1.32 3.95 13.72; Si56 0.46 2.15 14.94; H73 2.12 4.73 14.70"}, "notes_on_the_results": {"doubts": ["Another proposed path, which might be lower, came to nothing in DFT. What was to leave only moved into another bond."]}, "run_times": ["search for the lowest product with the learned potential PET-MAD and D3(BJ), 3 runs (82 to 84 atoms): 137 to 253 s each on 16 vCPUs (AMD EPYC).", "relaxations with the learned potential PET-MAD and D3(BJ) (84 atoms): 129 s on 8 vCPUs (AMD EPYC).", "search for the step's paths with the learned potential PET-MAD and D3(BJ) (84 atoms): 2,612 s on 16 vCPUs (AMD EPYC).", "starts for a second search with the learned potential PET-MAD and D3(BJ) (84 atoms): 285 s on 8 vCPUs (AMD EPYC).", "searches for saddles and their ends with a learned potential, and not DFT (84 atoms): 69 s on one shared H100.", "single points on a second search's paths with the learned potential PET-MAD and D3(BJ) (84 atoms): 34 s on 4 vCPUs (AMD EPYC).", "first guesses at the step's saddles with the learned potential PET-MAD and D3(BJ) (84 atoms): 272 s on 16 vCPUs (Intel Xeon).", "relaxations with a learned potential, and not DFT (81 atoms): 6 s on one shared H100.", "checks of the proposed structures with the learned potential PET-MAD and D3(BJ) (84 atoms): 32 s on 8 vCPUs (AMD EPYC).", "single points of a molecule or a capped cluster in HSE06-D3(BJ), ωB97M-V, r²SCAN+rVV10, in a triple-zeta basis, in PySCF, 4 runs (3 to 17 atoms): 10 to 116 s each on 8 vCPUs (AMD EPYC, Intel Xeon).", "CCSD(T) of a molecule or a capped cluster in a triple-zeta basis, with MP2 in a quadruple-zeta one, in PySCF, 4 runs (3 to 17 atoms): 8 to 125 s each on 8 vCPUs (AMD EPYC, Intel Xeon)."]}